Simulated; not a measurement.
{"formula": "Fe13Ge3", "space_group": "Pm-3m", "property": "shifts of the vibrations at Γ with pressure", "method": {"name": "harmonic modes at Γ, from force constants by displacements in r²SCAN, in cells with 2% less and more volume, with the shape and atoms relaxed, in the same magnetic order", "program": "The DFT code, with our own scripts for the modes and their slopes", "known_error": "In our only test on a metal, Sb, the slope was nearly twice the measured one, while in 14 insulators without moments, half of 62 measured slopes, all under 10 cm⁻¹ per GPa, were met within 0.4."}, "notes": ["A Grüneisen parameter is −d ln ν/d ln V, and a slope is that times the frequency over the bulk modulus, both at zero pressure and 0 K.", "In our tests, two codes' Grüneisen parameters differed by up to 0.15 for lines above 170 cm⁻¹, and mostly by up to 0.4 for those from 90 to 150, and none under 90 was compared. For a line near 90 cm⁻¹ that pressure softens fast, they were −5.9 and −4.4.", "The k-points can move a metal's low modes far: in our tests a denser mesh raised one by half in one metal, and made a large imaginary one real in another.", "The remaining notes are on the crystal's structure and ground state.", "r²SCAN puts the magnetic metals Cr, Fe and Co too low in energy beside many of their compounds, so one that has been made can seem unstable, most of all where that element is among its competing phases.", "r²SCAN can give a metal moments that are too large, or that the real one lacks, and can choose the wrong order."], "caution": "Some of these results are doubtful; see the notes after them.", "structure": {"cell": {"a": 5.775}, "sites": [["Fe", "1a", 0, 0, 0], ["Fe", "1b", 0.5, 0.5, 0.5], ["Fe", "3c", 0, 0.5, 0.5], ["Fe", "8g", 0.2543, 0.2543, 0.2543], ["Ge", "3d", 0.5, 0, 0]], "relaxed_in": "r²SCAN", "starting_structure": "a calculated one from the Materials Project"}, "values": {"highest_mode_slope_cm-1_per_GPa": 3.4, "highest_mode_gruneisen_parameter": 1.81, "least_gruneisen_parameter_of_modes_from_50_cm-1": 1.3, "modes": [{"frequency_cm-1": 92, "symmetry": "T2u", "allowed_in": "neither Raman nor infrared", "gruneisen_parameter": 2.0, "slope_cm-1_per_GPa": 1.2, "kinetic_energy_and_motion": "Ge 52%, Fe 48%"}, {"frequency_cm-1": 112, "symmetry": "T1u", "allowed_in": "infrared", "gruneisen_parameter": 2.3, "slope_cm-1_per_GPa": 1.6, "kinetic_energy_and_motion": "Fe 62%, Ge 38%"}, {"frequency_cm-1": 180, "symmetry": "T1u", "allowed_in": "infrared", "gruneisen_parameter": 1.95, "slope_cm-1_per_GPa": 2.2, "kinetic_energy_and_motion": "Ge 85%, Fe 15%; stretches Fe–Ge"}, {"frequency_cm-1": 184, "symmetry": "T2u", "allowed_in": "neither Raman nor infrared", "gruneisen_parameter": 1.62, "slope_cm-1_per_GPa": 1.9, "kinetic_energy_and_motion": "Fe 71%, Ge 29%"}, {"frequency_cm-1": 192, "symmetry": "T2g", "allowed_in": "Raman", "gruneisen_parameter": 2.18, "slope_cm-1_per_GPa": 2.6, "kinetic_energy_and_motion": "Fe 100%"}, {"frequency_cm-1": 200, "symmetry": "T1u", "allowed_in": "infrared", "gruneisen_parameter": 1.74, "slope_cm-1_per_GPa": 2.2, "kinetic_energy_and_motion": "Fe 82%, Ge 18%"}, {"frequency_cm-1": 211, "symmetry": "T1g", "allowed_in": "neither Raman nor infrared", "gruneisen_parameter": 1.53, "slope_cm-1_per_GPa": 2.0, "kinetic_energy_and_motion": "Fe 100%"}, {"frequency_cm-1": 216, "symmetry": "T1u", "allowed_in": "infrared", "gruneisen_parameter": 1.69, "slope_cm-1_per_GPa": 2.3, "kinetic_energy_and_motion": "Fe 94%"}, {"frequency_cm-1": 216, "symmetry": "T2g", "allowed_in": "Raman", "gruneisen_parameter": 1.91, "slope_cm-1_per_GPa": 2.6, "kinetic_energy_and_motion": "Fe 100%"}, {"frequency_cm-1": 221, "symmetry": "A2u", "allowed_in": "neither Raman nor infrared", "gruneisen_parameter": 1.4, "slope_cm-1_per_GPa": 1.9, "kinetic_energy_and_motion": "Fe 100%"}, {"frequency_cm-1": 226, "symmetry": "A1g", "allowed_in": "Raman", "gruneisen_parameter": 1.75, "slope_cm-1_per_GPa": 2.5, "kinetic_energy_and_motion": "Fe 100%"}, {"frequency_cm-1": 229, "symmetry": "T1u", "allowed_in": "infrared", "gruneisen_parameter": 2.18, "slope_cm-1_per_GPa": 3.1, "kinetic_energy_and_motion": "Fe 89%; stretches Fe–Ge"}, {"frequency_cm-1": 236, "symmetry": "Eu", "allowed_in": "neither Raman nor infrared", "gruneisen_parameter": 1.3, "slope_cm-1_per_GPa": 1.9, "kinetic_energy_and_motion": "Fe 100%"}, {"frequency_cm-1": 249, "symmetry": "Eg", "allowed_in": "Raman", "gruneisen_parameter": 1.55, "slope_cm-1_per_GPa": 2.4, "kinetic_energy_and_motion": "Fe 100%"}, {"frequency_cm-1": 280, "symmetry": "T1u", "allowed_in": "infrared", "gruneisen_parameter": 1.54, "slope_cm-1_per_GPa": 2.7, "kinetic_energy_and_motion": "Fe 93%"}, {"frequency_cm-1": 302, "symmetry": "T2u", "allowed_in": "neither Raman nor infrared", "gruneisen_parameter": 1.94, "slope_cm-1_per_GPa": 3.6, "kinetic_energy_and_motion": "Fe 81%, Ge 19%; stretches Fe–Ge"}, {"frequency_cm-1": 302, "symmetry": "T1u", "allowed_in": "infrared", "gruneisen_parameter": 1.81, "slope_cm-1_per_GPa": 3.4, "kinetic_energy_and_motion": "Fe 88%"}], "bulk_modulus_GPa": 161}, "ground_state": {"method": "r²SCAN", "program": "dft", "energy_above_hull_meV_per_atom": 31, "magnetic_order": "ferromagnetic"}, "notes_on_the_results": {"notes": ["If it's really a metal, free electrons largely hide the infrared lines.", "A separate calculation of its harmonic spectrum, by frozen waves, found no imaginary mode at its own wavevectors."]}, "run_times": {"this_property": ["r²SCAN relaxation in a fixed cell, 3 runs (16 atoms, 500 k-points, spin-polarised, 3 steps): 21 to 24 s each on 16 vCPUs (AMD EPYC), summing to 67 s.", "r²SCAN finite-difference Γ-point phonons with their ground state, 3 runs (16 atoms, 500 k-points, spin-polarised): 9.6 to 11 min each on 16 vCPUs (AMD EPYC), summing to 32 min.", "Together these used 8.8 vCPU-hours."]}}